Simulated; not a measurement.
{"formula": "La5Co2Cu2", "space_group": "Ima2", "property": "altermagnetism and spin splitting", "method": {"name": "r²SCAN", "program": "The DFT code and BoltzTraP2 26.3.1", "known_error": "Its classing of a given order agreed with a second analysis for all 137 antiferromagnets in our tests, and r²SCAN overstated the largest splitting by 40% in the one metal that we set against photoemission (Yang et al., arXiv:2405.12575)."}, "notes": ["The remaining notes are on the crystal's structure and ground state.", "r²SCAN puts the magnetic metals Cr, Fe and Co too low in energy beside many of their compounds, so one that has been made can seem unstable, most of all where that element is among its competing phases."], "caution": "The crystal's structure or ground state is in some doubt; see the notes after the results.", "structure": {"cell": {"a": 17.453, "b": 7.379, "c": 7.006}, "sites": [["La", "4b", 0.25, 0.1127, 0], ["La", "8c", 0.0732, 0.1778, 0.2848], ["La", "8c", 0.1421, 0.7002, 0.2117], ["Co", "8c", 0.068, 0.523, 0.4541], ["Cu", "4a", 0, 0, 0.6324], ["Cu", "4b", 0.25, 0.5026, 0.9324]], "relaxed_in": "r²SCAN", "starting_structure": "a calculated one from the Alexandria database"}, "values": {"is_altermagnet": true, "largest_spin_moment_within_a_sphere_μB": 0.38, "wave_type": "d", "mean_splitting_in_the_top_1_eV_of_filled_states_eV": 0.019, "mean_splitting_in_the_bottom_1_eV_of_empty_states_eV": 0.011, "largest_splitting_in_those_filled_states_eV": 0.12, "largest_spin_polarisation_of_a_current_percent": null, "is_clearly_below_other_sorts_of_order": false, "best_other_order_less_best_altermagnet_meV_per_magnetic_atom": 0.6}, "ground_state": {"method": "r²SCAN", "program": "dft", "energy_above_hull_meV_per_atom": 118, "magnetic_order": "antiferromagnetic", "kind_of_order_is_decided_in_this_method": false}, "notes_on_the_results": {"notes": ["In the calculated order, spins are parallel out to 2.40 Å, and opposed in all of the Co–Co pairs at 4.85 Å and in all at 5.34 Å. The real crystal's pattern can be another.", "It is an altermagnet, of d-wave type. No translation or inversion takes one spin's atoms to the other's, but a mirror does. So the two spins' bands are split, with a sign that changes across two surfaces through Γ. Of the orders that were searched, the best that isn't an altermagnet lies within 4 meV per Co of it, which is too close to rank. An order that alternates from cell to cell is no altermagnet. For each of the 4 distinct ways to double the cell, the one that is most like this order was also run, with no atom moved from this order's own relaxed structure. The lowest of those, which alternates across the (011) planes, lies within 4 meV per Co of it, which is too close to rank. Of the others, 2 couldn't be compared, since they turned into an altermagnet as the electrons converged. The energy that is given for the best other order counts the lowest of the doubled cells too.", "The splittings leave out spin–orbit coupling, and are between each band and the same band of the other spin at its k-point. A mean splitting is over a mesh of 251 k-points that is skewed to keep off the planes where symmetry allows no splitting. The largest splitting found in the top 1 eV of the filled states is 0.12 eV, between −1.04 and −0.92 eV from the Fermi level, at a point near k = (0.5, 0.2, 0). Bands are paired in order of energy, which understates a splitting where they cross. By BoltzTraP2, at 300 K and with one relaxation time for both spins, a current is polarised by 2% at most, which is less than the k-mesh resolves. Here k is in the reciprocal axes of the conventional cell.", "The remaining notes are on the crystal's structure and ground state.", "The magnetic order is undecided, since the lowest states are too close to rank with confidence. DFT often gives a metal weak moments that the real one lacks, so this one's may not be real."]}, "run_times": {"this_property": ["r²SCAN single point with band energies (18 atoms, 200 k-points, bands at 125 k-points, spin-polarised): 10 min on 16 vCPUs (Intel Xeon).", "BoltzTraP2, band interpolation and Boltzmann transport for one spin (18 atoms, 13 bands, 137 irreducible k-points): 3 s on 16 vCPUs (Intel Xeon).", "r²SCAN single point, 7 runs (spin-polarised): from 4.4 min (18 atoms, 128 k-points) to 35 min (36 atoms, 64 k-points) on 16 vCPUs (Intel Xeon), summing to 1.7 h.", "Together these used 30 vCPU-hours."]}}